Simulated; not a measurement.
{"material": "amorphous SiO₂/largely crystalline HfO₂ with an oxide layer of 50% Al and 50% Tm", "family": "dipole layers between amorphous silica and largely crystalline hafnia", "design": {"dopant": "Tm", "codopant": "Al", "share": 50}, "added_cations_1e14_per_cm2": {"Al": 3.63, "Tm": 3.63}, "method": "Learned potentials made this structure. NEP89 quenched the two films, and PET-MAD relaxed them, and then, with every mass set to 25 u, melted the middle of the stack at 5000 K, held it at 3200 K for 4.5 ps, cooled it to 1400 K in 9 ps and then to 100 K, and relaxed it. r²SCAN in our DFT code at 500 eV (PAW, Γ point, dipole correction) then relaxed it for up to 12 steps, towards 0.12 eV/Å. Atoms tagged 0 stayed where the potentials put them, and those tagged 2 moved as one body. The undoped stacks' and crystalline oxides' values were calculated beforehand in our DFT code, with the same PAW files. A threshold shift is the vacuum step of a blank, which is the same stack with a layer of HfO₂, less this stack's. The learned potential is poor for open 4f shells, so it melted Lu in place of Tm, and only the DFT relaxation tells the two apart. There Tm is trivalent, with its 4f electrons held in the core, so their levels are left out of the gap.", "check_against_measurements": "This method missed its check: for six elements, differences between mean shifts were 0.32 V off, where 0.25 was allowed and predicting no change gives 0.44. That supports a large change's direction, and not its size. The other quantities are unchecked. Measured with Al alone, in other stacks: +40 mV for each 10¹⁴/cm² (Suarez-Segovia et al., IEEE Electron Device Letters), and +0.12 V for 0.56 nm of its oxide (Zheng et al., IEEE Transactions on Electron Devices, 2022). No measured shift was compared for Tm.", "limits": "There is no silicon channel, gate metal or fixed charge, and the layer was put at the interface by hand. The potentials have no explicit long-range electrostatics. PET-MAD's energies favour large dipoles more than r²SCAN's do, so it probably exaggerates differences between layers. The slab's free faces can set its gap. The melt's height is fixed by an assumed volume for each oxide, which the added thickness mostly repeats.", "note": "This is one small glass. Its step scatters from glass to glass by 0.6 to 1.2 V, depending on the layer, so only the mean of many is a prediction. A state's shares are as our DFT code divides it among the atoms, and another division would give other shares.", "caution": "Some of these results are doubtful; see the notes after them.", "zero_of_the_shifts": "The blank only adds HfO₂ to HfO₂, which should shift nothing, yet its vacuum step lies 0.26 ± 0.05 V from that of the stack with no layer, for an unknown cause. So the zero of these shifts is unsure by about that much, and those from the blank were mostly more negative than the measured ones. This layer's mean shift is negative from the blank and positive from the stack with no layer, so the calculation doesn't show which way it moves a threshold.", "threshold_shift_of_all_cells_V": {"mean": -0.088, "standard_error": 0.086, "cells": 127, "mean_from_the_stack_with_no_layer": 0.173}, "r2SCAN": {"vacuum_step_hafnia_less_silica_eV": -2.453, "slab_gap_eV": 3.534, "highest_filled_state_shares": {"O": 0.96, "Si": 0.03, "Hf": 0.0, "Al": 0.0, "Tm": 0.01}, "lowest_empty_state_shares": {"O": 0.4, "Si": 0.0, "Hf": 0.6, "Al": 0.0, "Tm": 0.0}, "threshold_shift_V": 1.484, "largest_force_left_eV_per_angstrom": 0.048, "dopants": {"Al": {"effective_coordination_number": 4.19, "oxygen_bond_angstrom": 1.791, "share_of_its_oxygens_on_Si": 0.57, "share_of_its_oxygens_on_Hf": 0.36}, "Tm": {"effective_coordination_number": 4.72, "oxygen_bond_angstrom": 2.182, "share_of_its_oxygens_on_Si": 0.63, "share_of_its_oxygens_on_Hf": 0.32}}, "Si_O_Si_bridges": 40, "oxygens_on_one_Si": 16, "O_O_bonds": 0}, "structure_from_the_learned_potentials": {"cell_angstrom": [10.5, 10.5, 29.0], "elements": "O O O Si O O Si O O Si Si Si O O Si Si O Si O Si O Si Si Si O O Si O Si O O O Si Si O O Si O O Si O O Si O O O O O O O O O O Si O Si Si O O Si O O O O O O O O Si O O O O Hf Hf O O O O O O O O Hf Hf O O Hf O O O Hf O O O O Hf Hf O O O O Hf O Hf O O O Hf O Hf Hf O O O O O Hf Hf Hf O O O Hf Hf O O Hf O Hf O O O Hf O Hf O O O O Hf O Hf O O Al Al O O O O O O Tm Al O Tm O O Tm O O Al Tm", "tags": "01101111001111000100001000001101110101111011110100001100111001111000101021211221222121121211111111222211122221221211122112212211122222112112221111111111111111111111", "positions_angstrom": [[9.99, 1.163, 5.391], [7.167, 0.47, 11.181], [6.682, 9.405, 13.319], [6.334, 0.602, 7.181], [10.162, 8.074, 9.361], [0.819, 4.336, 14.517], [10.382, 3.279, 15.346], [0.015, 8.517, 11.942], [8.33, 4.993, 7.883], [7.31, 4.896, 9.148], [10.416, 1.881, 9.322], [4.407, 8.552, 9.935], [9.335, 10.23, 10.132], [0.171, 3.054, 10.415], [10.016, 8.405, 7.772], [2.273, 7.023, 7.001], [2.165, 5.665, 6.103], [5.353, 5.995, 11.121], [5.89, 4.426, 8.467], [10.462, 2.546, 6.18], [2.137, 4.033, 8.172], [7.879, 7.685, 5.958], [3.41, 3.551, 11.144], [8.198, 4.75, 6.267], [9.816, 9.944, 7.271], [5.176, 10.099, 6.629], [4.969, 8.501, 6.851], [7.59, 0.715, 6.162], [0.088, 8.57, 13.576], [8.337, 4.298, 10.248], [8.616, 7.689, 7.395], [3.402, 2.142, 10.31], [9.916, 4.508, 10.533], [9.513, 8.729, 10.696], [2.608, 6.528, 8.526], [5.776, 6.363, 12.617], [9.007, 10.452, 5.946], [0.315, 1.797, 14.819], [2.381, 4.814, 10.637], [7.964, 0.54, 9.776], [2.33, 0.469, 12.0], [3.49, 7.952, 6.406], [6.832, 9.449, 11.734], [6.601, 6.075, 10.057], [8.734, 1.866, 9.346], [3.916, 8.188, 15.024], [8.546, 9.016, 5.194], [10.206, 5.171, 11.944], [6.987, 0.029, 8.546], [0.841, 7.789, 7.05], [8.214, 6.169, 5.424], [1.482, 3.083, 5.819], [5.476, 9.133, 10.972], [3.486, 9.469, 15.933], [6.249, 7.796, 6.113], [5.566, 3.624, 7.068], [1.81, 5.251, 9.174], [4.785, 4.42, 11.119], [1.17, 0.858, 9.588], [2.477, 4.132, 6.587], [10.492, 2.224, 7.763], [9.159, 8.502, 14.331], [3.287, 9.775, 9.826], [4.154, 7.06, 10.615], [2.731, 3.368, 12.609], [5.664, 2.043, 7.381], [4.088, 3.887, 6.44], [4.992, 8.235, 8.44], [2.564, 0.66, 10.446], [6.736, 4.058, 6.02], [0.217, 5.407, 9.378], [9.41, 3.754, 5.837], [3.534, 0.411, 21.792], [8.528, 0.402, 19.636], [2.121, 5.668, 22.277], [2.266, 0.709, 18.099], [4.829, 9.21, 19.655], [8.742, 2.169, 23.757], [8.744, 9.165, 23.758], [2.602, 5.581, 20.161], [1.006, 0.418, 21.992], [6.257, 3.92, 21.992], [0.684, 9.169, 23.804], [6.588, 5.689, 17.906], [10.038, 0.418, 23.384], [0.157, 4.34, 19.276], [3.339, 0.36, 15.155], [2.122, 9.168, 22.278], [2.306, 2.22, 20.213], [8.743, 5.67, 23.759], [7.379, 0.384, 17.963], [8.759, 3.757, 19.656], [7.584, 2.159, 20.248], [9.801, 1.896, 19.065], [10.479, 10.286, 17.056], [2.527, 7.498, 18.547], [4.076, 7.251, 19.654], [7.689, 2.071, 16.549], [8.785, 7.412, 21.8], [3.492, 9.166, 23.75], [8.786, 0.413, 21.801], [0.683, 2.169, 23.805], [1.075, 9.146, 18.287], [5.221, 7.299, 17.995], [1.444, 5.717, 18.442], [6.258, 0.42, 21.992], [3.532, 3.915, 21.794], [1.004, 3.918, 21.989], [4.785, 7.418, 23.379], [7.962, 5.664, 20.018], [7.374, 9.169, 22.285], [2.12, 2.169, 22.277], [7.49, 9.111, 20.091], [5.931, 2.168, 23.805], [5.137, 5.271, 19.395], [3.194, 5.786, 14.395], [9.952, 9.418, 19.559], [4.785, 0.417, 23.377], [10.038, 3.917, 23.383], [1.128, 2.418, 18.469], [7.642, 3.795, 17.97], [1.007, 7.417, 21.991], [6.258, 7.42, 21.994], [3.875, 3.738, 19.737], [4.785, 3.918, 23.378], [5.932, 5.668, 23.806], [2.677, 3.865, 18.159], [6.287, 9.025, 17.835], [2.136, 9.462, 20.11], [7.372, 2.169, 22.284], [3.49, 2.166, 23.748], [3.492, 5.669, 23.749], [0.685, 5.667, 23.804], [10.037, 7.417, 23.383], [4.49, 9.945, 17.156], [8.887, 7.593, 19.65], [3.534, 7.414, 21.792], [4.633, 2.007, 18.988], [0.028, 7.183, 18.522], [8.782, 3.916, 21.801], [7.373, 5.669, 22.286], [5.932, 9.17, 23.805], [3.604, 0.31, 19.675], [0.484, 3.373, 16.847], [6.635, 8.651, 15.893], [10.196, 0.201, 15.395], [2.348, 7.215, 15.27], [8.411, 0.452, 15.336], [8.79, 3.32, 15.411], [2.073, 8.745, 16.388], [3.027, 2.961, 15.445], [5.959, 2.16, 15.943], [6.075, 5.516, 16.096], [2.201, 1.507, 13.761], [7.704, 9.416, 14.726], [1.12, 7.343, 13.957], [1.567, 5.383, 12.754], [7.732, 7.427, 18.036], [1.914, 5.912, 16.491], [4.114, 1.754, 16.705], [8.004, 8.409, 11.214], [0.692, 9.97, 14.126], [2.412, 4.55, 15.435], [5.508, 6.84, 14.582]]}, "structure_after_r2SCAN": {"cell_angstrom": [10.5, 10.5, 29.0], "elements": "O O O Si O O Si O O Si Si Si O O Si Si O Si O Si O Si Si Si O O Si O Si O O O Si Si O O Si O O Si O O Si O O O O O O O O O O Si O Si Si O O Si O O O O O O O O Si O O O O Hf Hf O O O O O O O O Hf Hf O O Hf O O O Hf O O O O Hf Hf O O O O Hf O Hf O O O Hf O Hf Hf O O O O O Hf Hf Hf O O O Hf Hf O O Hf O Hf O O O Hf O Hf O O O O Hf O Hf O O Al Al O O O O O O Tm Al O Tm O O Tm O O Al Tm", "tags": "01101111001111000100001000001101110101111011110100001100111001111000101021211221222121121211111111222211122221221211122112212211122222112112221111111111111111111111", "positions_angstrom": [[9.99, 1.163, 5.391], [7.19, 0.44, 11.183], [6.762, 9.373, 13.325], [6.334, 0.602, 7.181], [10.184, 8.061, 9.357], [0.929, 4.3, 14.508], [10.491, 3.222, 15.305], [0.076, 8.507, 11.922], [8.33, 4.993, 7.883], [7.31, 4.896, 9.148], [10.424, 1.88, 9.32], [4.428, 8.547, 9.934], [9.352, 10.215, 10.124], [0.176, 3.054, 10.413], [10.016, 8.405, 7.772], [2.273, 7.023, 7.001], [2.165, 5.665, 6.103], [5.37, 5.992, 11.081], [5.89, 4.426, 8.467], [10.462, 2.546, 6.18], [2.137, 4.033, 8.172], [7.879, 7.685, 5.958], [3.453, 3.542, 11.089], [8.198, 4.75, 6.267], [9.816, 9.944, 7.271], [5.176, 10.099, 6.629], [4.969, 8.501, 6.851], [7.59, 0.715, 6.162], [0.187, 8.524, 13.553], [8.338, 4.309, 10.26], [8.616, 7.689, 7.395], [3.437, 2.141, 10.251], [9.923, 4.507, 10.533], [9.548, 8.718, 10.69], [2.608, 6.528, 8.526], [5.821, 6.336, 12.576], [9.007, 10.452, 5.946], [0.41, 1.757, 14.735], [2.408, 4.799, 10.613], [7.975, 0.525, 9.77], [2.406, 0.458, 11.96], [3.49, 7.952, 6.406], [6.87, 9.418, 11.731], [6.614, 6.102, 10.025], [8.743, 1.857, 9.365], [4.032, 8.156, 14.993], [8.546, 9.016, 5.194], [10.252, 5.164, 11.944], [6.987, 0.029, 8.546], [0.841, 7.789, 7.05], [8.214, 6.169, 5.424], [1.482, 3.083, 5.819], [5.504, 9.091, 10.992], [3.611, 9.427, 15.911], [6.249, 7.796, 6.113], [5.566, 3.624, 7.068], [1.809, 5.252, 9.163], [4.825, 4.411, 11.065], [1.186, 0.861, 9.587], [2.477, 4.132, 6.587], [10.492, 2.224, 7.763], [9.262, 8.414, 14.309], [3.327, 9.778, 9.8], [4.161, 7.052, 10.612], [2.803, 3.36, 12.567], [5.664, 2.043, 7.381], [4.088, 3.887, 6.44], [4.992, 8.235, 8.44], [2.6, 0.66, 10.402], [6.736, 4.058, 6.02], [0.22, 5.409, 9.381], [9.41, 3.754, 5.837], [3.711, 0.357, 21.782], [8.678, 0.354, 19.624], [2.298, 5.614, 22.266], [2.45, 0.649, 18.101], [4.991, 9.172, 19.643], [8.919, 2.115, 23.746], [8.921, 9.111, 23.747], [2.747, 5.529, 20.146], [1.183, 0.364, 21.981], [6.434, 3.865, 21.982], [0.861, 9.115, 23.793], [6.749, 5.641, 17.902], [10.215, 0.363, 23.374], [0.307, 4.294, 19.223], [3.442, 0.327, 15.157], [2.299, 9.113, 22.267], [2.465, 2.169, 20.202], [8.92, 5.615, 23.749], [7.55, 0.332, 17.946], [8.919, 3.7, 19.639], [7.73, 2.106, 20.239], [9.986, 1.846, 19.161], [10.672, 10.352, 17.064], [2.702, 7.45, 18.508], [4.229, 7.219, 19.633], [7.822, 2.014, 16.509], [8.962, 7.358, 21.789], [3.669, 9.111, 23.74], [8.963, 0.359, 21.79], [0.86, 2.114, 23.794], [1.234, 9.122, 18.278], [5.402, 7.26, 18.008], [1.594, 5.675, 18.416], [6.435, 0.366, 21.981], [3.71, 3.861, 21.783], [1.182, 3.864, 21.978], [4.962, 7.364, 23.368], [8.119, 5.616, 20.014], [7.551, 9.115, 22.274], [2.297, 2.115, 22.266], [7.664, 9.061, 20.1], [6.108, 2.114, 23.795], [5.277, 5.212, 19.371], [3.325, 5.759, 14.376], [10.104, 9.374, 19.519], [4.962, 0.363, 23.367], [10.215, 3.863, 23.372], [1.266, 2.339, 18.44], [7.811, 3.738, 17.956], [1.184, 7.363, 21.98], [6.436, 7.365, 21.983], [4.007, 3.693, 19.714], [4.962, 3.863, 23.367], [6.109, 5.613, 23.795], [2.817, 3.795, 18.124], [6.446, 8.982, 17.785], [2.309, 9.403, 20.099], [7.549, 2.115, 22.273], [3.668, 2.112, 23.737], [3.669, 5.615, 23.738], [0.862, 5.612, 23.793], [10.215, 7.363, 23.372], [4.642, 9.883, 17.118], [9.041, 7.544, 19.626], [3.712, 7.359, 21.782], [4.788, 1.967, 18.982], [0.199, 7.147, 18.528], [8.96, 3.862, 21.79], [7.55, 5.614, 22.275], [6.109, 9.116, 23.794], [3.781, 0.27, 19.673], [0.582, 3.231, 16.817], [6.78, 8.578, 15.873], [10.343, 0.178, 15.381], [2.465, 7.178, 15.236], [8.552, 0.377, 15.328], [8.899, 3.279, 15.375], [2.195, 8.697, 16.372], [3.153, 2.931, 15.405], [6.09, 2.079, 15.922], [6.209, 5.45, 16.111], [2.328, 1.49, 13.722], [7.829, 9.353, 14.692], [1.231, 7.302, 13.927], [1.633, 5.362, 12.714], [7.908, 7.378, 18.012], [2.019, 5.863, 16.459], [4.22, 1.73, 16.693], [8.048, 8.384, 11.219], [0.808, 9.906, 14.125], [2.539, 4.516, 15.385], [5.6, 6.755, 14.555]]}, "notes_on_the_results": {"known_limit": "Where our DFT code holds a lanthanide's 4f shell in the core, it uses pslibrary's PAW files with an added f projector. That projector was set by agreement with VASP, so a repeat in VASP isn't wholly independent. "}, "run_times": ["melt and quench of 2 cells with the learned potential PET-MAD, 64 runs (164 atoms): 3,037 to 5,929 s each on 4 vCPUs (AMD EPYC, Intel Xeon).", "r²SCAN relaxation in our DFT code, 127 runs (164 atoms): 94 to 840 s each on 16 vCPUs (AMD EPYC, Intel Xeon).", "HSE06 single point in our DFT code, 4 runs (164 atoms): 530 to 1,198 s each on 16 vCPUs (AMD EPYC, Intel Xeon)."]}